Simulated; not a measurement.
{"formula": "Ba2In", "space_group": "Pnma", "property": "phonon-limited electrical resistivity", "method": {"name": "An attempt at harmonic phonons and their coupling to each spin's electrons by linear response in PBEsol, without spin–orbit coupling", "program": "dft", "known_error": "It leaves out magnons and disorder of the spins, and in our tests it gave 0.24 to 0.79 times the measured resistivities of seven magnets that are ordered at 300 K, and Fe's current a polarisation of 21%, against 77% measured in a film (arXiv:2412.20531)."}, "notes": ["It's in PBEsol since we don't run r²SCAN's linear response on magnets."], "caution": "The crystal's structure or ground state is in some doubt; see the notes after the results.", "structure": {"cell": {"a": 8.243, "b": 5.926, "c": 10.975}, "sites": [["Ba", "4c", 0.0198, 0.25, 0.1899], ["Ba", "4c", 0.1729, 0.25, 0.5752], ["In", "4c", 0.2361, 0.25, 0.8955]], "relaxed_in": "r²SCAN", "starting_structure": "a calculated one from the Materials Project"}, "values": {"resistivity_300K_microohm_cm": null}, "ground_state": {"method": "r²SCAN", "program": "dft", "energy_above_hull_meV_per_atom": 10, "magnetic_order": "ferromagnetic", "kind_of_order_is_decided_in_this_method": false}, "notes_on_the_results": {"notes": ["No value is given. PBEsol loses its moments, so the response would be of another state than the ground state's. Either state may be the real one.", "The remaining notes are on the crystal's structure and ground state.", "Learned potentials relaxed some other structures of this formula and put them higher, and DFT didn't calculate them, so one may still be lower.", "The magnetic order is undecided, since the lowest states are too close to rank with confidence. DFT often gives a metal weak moments that the real one lacks, so this one's may not be real."]}, "run_times": {"this_property": ["PBEsol single point (12 atoms, 24 k-points, spin-polarised): 18 s on 4 vCPUs (AMD EPYC).", "PBEsol relaxation, 3 runs (12 atoms): from 12 s (200 k-points, 2 steps) to 21 s (200 k-points, spin-polarised, 2 steps) on 16 vCPUs (AMD EPYC), summing to 46 s.", "Together these used 13 vCPU-minutes."]}}